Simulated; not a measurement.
{"formula": "CsLaBeSe3", "space_group": "Cmcm", "property": "relaxed structure and formation energy", "method": {"name": "r²SCAN+rVV10", "program": "dft"}, "notes": ["A learned potential took the relaxation's first steps, and DFT finished it. No distortion of lower symmetry was looked for, except any that an order of spins or orbitals brings, so the crystal may be unstable against one.", "The hull is built from a list of measured and predicted phases of these elements, in the same method. Most of those were relaxed by a learned potential and then loosely by DFT, which in a few left the potential's cell as it was.", "A label such as Se1 counts that element's sites, in the structure's order.", "The formation energy is relative to bcc Cs, double hcp La, hcp Be and trigonal Se.", "Our list of phases has no other structure of this formula, so none was compared.", "The gap in r²SCAN+rVV10 is typically 20 to 30% too narrow, by our tests."], "values": {"formation_energy_eV_per_atom": -1.646, "energy_above_hull_meV_per_atom": 65, "cohesive_energy_eV_per_atom": 4.48, "band_gap_eV": 2.68, "gap_is_direct": false, "least_direct_gap_eV": 2.74, "density_g_per_cm3": 4.57, "volume_Å3_per_atom": 31.35, "magnetic_order": "none", "dimensions_of_bonding": 3, "is_polar": false, "nearest_neighbours_Å": {"Be–Se": 2.21, "La–Se": 2.94, "Cs–Se": 3.62}, "neighbours": {"Cs": "8 Se (4 at 3.62, 2 at 3.64 and 2 at 4.22 Å), 2 Be at 4.02 Å and 2 Cs at 4.23 Å [1 more Se at 4.86 Å]", "La": "6 Se (2 at 2.94 and 4 at 2.98 Å) [LaSe₆ octahedron, angles 81 to 99°]", "Be": "4 Se (2 at 2.21 and 2 at 2.56 Å, the nearest two 117° apart) [BeSe₄ tetrahedron, uneven bonds, angles 107 to 117°]", "Se1": "2 Be at 2.56 Å (112° apart), 2 La at 2.94 Å and 2 Cs at 3.64 Å", "Se2": "1 Be at 2.21 Å, 2 La at 2.98 Å and 3 Cs (2 at 3.62 and 1 at 4.22 Å)"}, "shortest_distances_of_other_pairs_Å": {"La–Be": 3.61}, "lowest_mixture_of_other_formulas": [{"formula": "CsLaSe2", "space_group": "R-3m", "share_of_atoms": 0.667, "formation_energy_eV_per_atom": -2.095, "structure_is_by_analogy": true}, {"formula": "BeSe", "space_group": "F-43m", "share_of_atoms": 0.333, "formation_energy_eV_per_atom": -0.943, "structure_is_from": "the Materials Project"}], "energy_above_that_mixture_meV_per_atom": 65}, "structure": {"cell": {"a": 4.226, "b": 15.643, "c": 11.383}, "sites": [["Cs", "4c", 0, 0.2639, 0.25], ["La", "4a", 0, 0, 0], ["Be", "4c", 0, 0.5454, 0.25], ["Se", "4c", 0, 0.9534, 0.25], ["Se", "8f", 0, 0.3805, 0.5846]], "relaxed_in": "r²SCAN+rVV10", "before_relaxation": {"source": "a calculated one from the Open Quantum Materials Database", "space_group": "Cmcm", "cell": {"a": 4.242, "b": 16.047, "c": 11.481}, "sites": [["Cs", "4c", 0, 0.2604, 0.25], ["La", "4a", 0, 0, 0], ["Be", "4c", 0, 0.5413, 0.25], ["Se", "4c", 0, 0.9525, 0.25], ["Se", "8f", 0, 0.3842, 0.5865]]}}, "notes_on_the_results": {"notes": ["Through its 6 Se, La shares edges with 2 La and 4 Be, and corners with 2 La (La–Se–La 151°). Through its 4 Se, Be shares edges with 4 La, and corners with 2 Be (Be–Se–Be 112°). That count leaves out Cs.", "No moments survive from a start with parallel spins.", "The band gap is indirect, from Γ to the zone-boundary point k = (0, 1, 0). The least direct gap lies at the zone-boundary point k = (0, 1, 0). Here k is in the reciprocal axes of the conventional cell."], "on_the_method": {"known_error": "On compounds with a large volume per atom in our tests, it missed measured formation enthalpies by 0.06 eV per atom and volumes by 1.7% on average. Its competing phases and elements may have used any of our builds. Put on one zero, their energies agreed within 0.13 meV per atom in nine of ten, but about one magnetic run in fifty ended in another state."}}, "run_times": {"relaxation_and_ground_state": ["The learned potential PET-MAD, first guess at the structure, which DFT may not use (12 atoms): 9 s on 4 vCPUs (AMD EPYC).", "r²SCAN+rVV10 single point, 2 runs (12 atoms): 21 s (24 k-points, spin-polarised) and 24 s (120 k-points) on 4 vCPUs (Intel Xeon).", "r²SCAN+rVV10 relaxation (12 atoms, 24 k-points, 6 steps): 30 s on 4 vCPUs (Intel Xeon).", "r²SCAN+rVV10 single point with band energies (12 atoms, 24 k-points, bands at 49 k-points): 10 s on 16 vCPUs (Intel Xeon).", "r²SCAN+rVV10 single point with band energies (12 atoms, 24 k-points, bands at 18 k-points): 16 s on 4 vCPUs (Intel Xeon).", "Together these used 9.3 vCPU-minutes."]}}